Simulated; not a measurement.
{"formula": "SrBe3O4", "space_group": "P-62c", "property": "infrared spectrum", "method": {"name": "r²SCAN, from the harmonic vibrations at Γ and the Born charges", "program": "dft", "known_error": "In our tests of r²SCAN on 200 measured infrared and Raman lines of 41 crystals, half of the frequencies were within 1.6% and nine in ten within 7%, soft ones worst, but no intensity was compared with a measurement."}, "notes": ["By symmetry, the optical modes are 2A1′ + 6E″, seen in Raman spectra alone; 5A2″, seen in infrared spectra alone; 9E′, seen in both Raman and infrared spectra; and 4A1″ + 4A2′, seen in neither.", "Only a few kinds of bond are examined in naming a mode's motion, so it may also stretch others.", "The lines are at their harmonic, transverse frequencies. Stability away from Γ wasn't calculated. Intensities are areas, averaged over directions and for a mole of the formula as it's written. A relative one has the largest as 100, and is null where symmetry forbids the line. Brackets give the direction of the field that is absorbed. Only the main shares of the kinetic energy are given.", "The remaining notes are on the crystal's structure and ground state.", "The gap in r²SCAN is typically 20 to 30% too narrow, by our tests."], "caution": "Some of these results are doubtful; see the notes after them.", "structure": {"cell": {"a": 4.587, "c": 8.917}, "sites": [["Sr", "2c", "1/3", "2/3", 0.25], ["Be", "2a", 0, 0, 0], ["Be", "4f", "1/3", "2/3", 0.5711], ["O", "2d", "2/3", "1/3", 0.25], ["O", "6g", 0.3344, 0, 0]], "relaxed_in": "r²SCAN", "starting_structure": "a measured one from the Crystallography Open Database"}, "values": {"infrared_active_lines": 14, "strongest_line_cm-1": 1004, "its_intensity_km_per_mol": 1316, "total_intensity_km_per_mol": 5833, "highest_polar_longitudinal_frequency_cm-1": 1109, "lines": [{"frequency_cm-1": 98, "symmetry": "E′ (⊥ c)", "relative_intensity": 0, "raman_active": true, "kinetic_energy": "Sr 73%, O 26%"}, {"frequency_cm-1": 135, "symmetry": "E″", "relative_intensity": null, "raman_active": true, "kinetic_energy": "O 76%, Be 24%"}, {"frequency_cm-1": 143, "symmetry": "E′ (⊥ c)", "relative_intensity": 0, "raman_active": true, "kinetic_energy": "O 68%, Sr 29%"}, {"frequency_cm-1": 171, "symmetry": "E′ (⊥ c)", "relative_intensity": 20, "raman_active": true, "kinetic_energy": "Sr 48%, O 41%"}, {"frequency_cm-1": 184, "symmetry": "A1″", "relative_intensity": null, "raman_active": false, "kinetic_energy": "Sr 99%"}, {"frequency_cm-1": 201, "symmetry": "A2″ (∥ c)", "relative_intensity": 21, "raman_active": false, "kinetic_energy": "Sr 50%, O 41%"}, {"frequency_cm-1": 298, "symmetry": "E′ (⊥ c)", "relative_intensity": 1, "raman_active": true, "kinetic_energy": "O 95%"}, {"frequency_cm-1": 311, "symmetry": "A2′", "relative_intensity": null, "raman_active": false, "kinetic_energy": "O 68%, Be 32%"}, {"frequency_cm-1": 336, "symmetry": "E″", "relative_intensity": null, "raman_active": true, "kinetic_energy": "O 92%"}, {"frequency_cm-1": 405, "symmetry": "E′ (⊥ c)", "relative_intensity": 10, "raman_active": true, "kinetic_energy": "O 95%"}, {"frequency_cm-1": 491, "symmetry": "A2″ (∥ c)", "relative_intensity": 0, "raman_active": false, "kinetic_energy": "Be 54%, O 46%"}, {"frequency_cm-1": 514, "symmetry": "A1″", "relative_intensity": null, "raman_active": false, "kinetic_energy": "O 57%, Be 43%"}, {"frequency_cm-1": 562, "symmetry": "A2″ (∥ c)", "relative_intensity": 6, "raman_active": false, "kinetic_energy": "O 52%, Be 48%"}, {"frequency_cm-1": 570, "symmetry": "A2′", "relative_intensity": null, "raman_active": false, "kinetic_energy": "Be 82%, O 18%"}, {"frequency_cm-1": 612, "symmetry": "A2′", "relative_intensity": null, "raman_active": false, "kinetic_energy": "O 88%"}, {"frequency_cm-1": 615, "symmetry": "E″", "relative_intensity": null, "raman_active": true, "kinetic_energy": "O 54%, Be 46%"}, {"frequency_cm-1": 619, "symmetry": "E′ (⊥ c)", "relative_intensity": 2, "raman_active": true, "kinetic_energy": "O 55%, Be 45%"}, {"frequency_cm-1": 691, "symmetry": "E″", "relative_intensity": null, "raman_active": true, "kinetic_energy": "Be 57%, O 43%", "motion": "stretches Be–O"}, {"frequency_cm-1": 691, "symmetry": "E′ (⊥ c)", "relative_intensity": 79, "raman_active": true, "kinetic_energy": "Be 54%, O 46%", "motion": "stretches Be–O"}, {"frequency_cm-1": 704, "symmetry": "A2″ (∥ c)", "relative_intensity": 30, "raman_active": false, "kinetic_energy": "O 72%, Be 27%", "motion": "stretches Be–O"}, {"frequency_cm-1": 721, "symmetry": "E′ (⊥ c)", "relative_intensity": 96, "raman_active": true, "kinetic_energy": "Be 86%", "motion": "stretches Be–O"}, {"frequency_cm-1": 722, "symmetry": "E″", "relative_intensity": null, "raman_active": true, "kinetic_energy": "Be 89%", "motion": "stretches Be–O"}, {"frequency_cm-1": 723, "symmetry": "A1′", "relative_intensity": null, "raman_active": true, "kinetic_energy": "O 95%"}, {"frequency_cm-1": 732, "symmetry": "A1″", "relative_intensity": null, "raman_active": false, "kinetic_energy": "O 99%"}, {"frequency_cm-1": 820, "symmetry": "A1′", "relative_intensity": null, "raman_active": true, "kinetic_energy": "Be 95%", "motion": "stretches Be–O"}, {"frequency_cm-1": 843, "symmetry": "A2″ (∥ c)", "relative_intensity": 77, "raman_active": false, "kinetic_energy": "O 53%, Be 47%", "motion": "stretches Be–O"}, {"frequency_cm-1": 902, "symmetry": "A2′", "relative_intensity": null, "raman_active": false, "kinetic_energy": "Be 75%, O 25%", "motion": "stretches Be–O"}, {"frequency_cm-1": 963, "symmetry": "A1″", "relative_intensity": null, "raman_active": false, "kinetic_energy": "Be 55%, O 44%", "motion": "stretches Be–O"}, {"frequency_cm-1": 1004, "symmetry": "E′ (⊥ c)", "relative_intensity": 100, "raman_active": true, "kinetic_energy": "Be 76%, O 24%", "motion": "stretches Be–O"}, {"frequency_cm-1": 1004, "symmetry": "E″", "relative_intensity": null, "raman_active": true, "kinetic_energy": "Be 76%, O 24%", "motion": "stretches Be–O"}]}, "ground_state": {"method": "r²SCAN", "program": "dft", "energy_above_hull_meV_per_atom": 0, "magnetic_order": "none"}, "notes_on_the_results": {"notes": ["The second strongest line, at 721 cm⁻¹, is 96% as strong as the strongest, so a small error could make them change places.", "The Born charges, as means over directions and each element's atoms, are 2.45 for Sr, 1.71 for Be and −1.89 for O. A line's dipole needn't follow from the mean Born charges, since their principal values run from 0.72 to 2.01 for Be and from −2.52 to −1.55 for O."]}, "run_times": {"this_property": ["r²SCAN DFPT Γ-point phonons, permittivity and Born charges with their ground state (16 atoms, 75 k-points, further k-points of its own for the field's response): 21 s on 16 vCPUs (AMD EPYC)."]}}